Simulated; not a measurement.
{"reaction": "Ir(hfac)3 → Ir(hfac)2 + hfac", "what": "Loss of hfac from tris(hexafluoroacetylacetonato)iridium as a radical, in the gas", "ligands": {"hfac": "hexafluoroacetylacetonato"}, "about": "Each species is calculated as one uncharged molecule in vacuum, in its lowest form found, whatever its form in a real solid, liquid or vapour. Molecules are chosen to fill series, and some have never been made.", "series": ["Loss of hfac from M(hfac)3 as a radical, in the gas", "Loss of X from IrX3 as a radical, in the gas"], "method": {"program": "The DFT code, in Gaussian basis sets, with all electrons and scalar relativity (X2C).", "structures": "Shapes, conformers and spins were searched with the learned potential OrbMol-v2. The lowest few of each spin were then relaxed in PBE0-D3(BJ), which also gave the harmonic vibrations. That used x2c-TZVPPall on C and H, and the energies' basis on other atoms.", "energies": "Single points on those structures, each with a search for lower electronic states, in x2c-TZVPPall (quadruple zeta from K on) with added diffuse functions, and with no counterpoise correction. Open shells are unrestricted, and so is a singlet where that lowers it. Each species has the spin that is lowest in ωB97M-V, which is the main method. ωB97M(2) is a double hybrid. Its second-order term can fail badly for a partly filled d shell, above all in the first row.", "thermal_terms": "An ideal gas at 1 bar, of rigid rotors with PBE0-D3(BJ)'s unscaled harmonic vibrations. The entropy of modes under about 100 cm⁻¹ is damped by Grimme's formula. Only one conformer counts, so entropies and free energies of floppy molecules are rough. All the methods share these terms, and the spin–orbit shift.", "charges_and_bond_orders": "Intrinsic charges and spin populations come from the DFT code's own form of intrinsic atomic orbitals, and bond orders are Wiberg–Mayer indices in similar orbitals.", "spin_orbit_coupling": "Its shift is that of self-consistent two-component PBE0, in a triple-zeta basis with spin–orbit core potentials on heavy atoms. A light degenerate radical has its first-order lowering instead, and a free F, Cl or Br atom has its hydride's shift plus that lowering (an atom's from the DFT code's built-in PBE atom)."}, "check_against_measurements": "This reaction counts as unchecked, as the check had too few cases like it. On 30 measured transition metals' bond enthalpies (nearly all to F, Cl or methyl, and none of them to Zr or Hf), ωB97M-V is off by a mean of 18 kJ/mol (4.8%), and passes the marks that were set beforehand.", "check_of_the_search": "Of 139 random reactions that were searched again, with 2.5 times the effort and other random starts, 0 of 263 species and 2 of 32 saddles came out over 4 kJ/mol lower. The largest fall in a barrier was 41 kJ/mol (13%). The reaction enthalpies moved by a mean of 0.1 kJ/mol (0.04%). That leaves out 1 whose repeat hadn't ended.", "products_less_reactants": {"enthalpy_at_298_K_kJ_per_mol": {"ωB97M-V": 336.3, "PBE0-D3(BJ)": 330.7, "r²SCAN-D4": 342.4, "ωB97M(2)": 355.1}, "agreement": "The 4 values agree on its sign. They span 24 kJ/mol, or 7% of ωB97M-V's.", "its_parts_kJ_per_mol": {"ωB97M-V electronic energy": 363.8, "spin–orbit shift": -13.6, "PBE0-D3(BJ) zero-point energy": -15.8, "heating to 298 K": 1.9}, "PBE0-D3(BJ)_entropy_at_298_K_J_per_mol_K": 245, "ωB97M-V_Gibbs_energy_at_1_bar_kJ_per_mol": {"298 K": 263, "500 K": 212, "700 K": 161}, "D3(BJ)_dispersion's_part_of_PBE0's_value_kJ_per_mol": 28.5}, "the_broken_bond_in_PBE0-D3(BJ)": {"ligand": "hfac", "binds": "by 2 of its 2 possible donor atoms", "distances_Å": {"Ir–O": [1.995, 1.995]}, "sum_of_those_bonds'_orders": 0.89, "ligand's_intrinsic_charge_e": -0.44, "ligand's_Bader_charge_e": -0.57, "electronic_energy_to_part_the_unrelaxed_fragments_kJ_per_mol": 552, "their_relaxation_afterwards_kJ_per_mol": {"the rest": -157, "the ligand": -37}}, "ceilings_on_the_rate": {"method": "A rough ceiling, as no path was searched: the equilibrium constant, times the rate at which the two products would rejoin if every collision of hard spheres 5 Å across did so, and at most kT/h. A barrier to rejoining, a change of spin or the need to line up makes the real rate lower, perhaps by powers of ten. It's the forward rate alone, in the high-pressure limit, so a small molecule at a reactor's pressure can be far slower, and a surface far faster. The rates aren't checked against measurements, and an error of 10 kJ/mol changes one 8-fold at 300 °C. The methods share their entropies, whose error can be tenfold too, and isn't in the spread.", "200 °C": {"log10_of_the_rate_per_s": {"ωB97M-V": -14.6, "PBE0-D3(BJ)": -14.0, "r²SCAN-D4": -15.3, "ωB97M(2)": -16.7}, "spread_across_methods_in_powers_of_ten": 2.7, "in_ωB97M-V": {"set_by": "the products' parting", "ΔH_kJ_per_mol": 335, "log10_of_the_prefactor_of_exp(−ΔH/RT)_per_s": 22.4}}, "300 °C": {"log10_of_the_rate_per_s": {"ωB97M-V": -8.1, "PBE0-D3(BJ)": -7.6, "r²SCAN-D4": -8.7, "ωB97M(2)": -9.9}, "spread_across_methods_in_powers_of_ten": 2.2, "in_ωB97M-V": {"set_by": "the products' parting", "ΔH_kJ_per_mol": 335, "log10_of_the_prefactor_of_exp(−ΔH/RT)_per_s": 22.3}}, "400 °C": {"log10_of_the_rate_per_s": {"ωB97M-V": -3.6, "PBE0-D3(BJ)": -3.2, "r²SCAN-D4": -4.1, "ωB97M(2)": -5.1}, "spread_across_methods_in_powers_of_ten": 1.9, "in_ωB97M-V": {"set_by": "the products' parting", "ΔH_kJ_per_mol": 334, "log10_of_the_prefactor_of_exp(−ΔH/RT)_per_s": 22.3}}}, "species": [{"species": "Ir(hfac)3", "name": "tris(hexafluoroacetylacetonato)iridium", "formula": "C15H3F18IrO6", "spin": "singlet", "spins_tried": ["singlet", "triplet", "quintet"], "starts_relaxed": {"by the learned potential": 46, "by DFT, until clearly higher": 6}, "in_PBE0-D3(BJ)": {"bonds_to_the_centre": [{"ligand": "hfac", "count": 3, "binds": "by 2 of its 2 possible donor atoms", "distances_Å": {"Ir–O": [1.995, 1.995]}, "sum_of_those_bonds'_orders": 0.89, "ligand's_intrinsic_charge_e": -0.44}], "angles_degrees": {"O–Ir–O": [88, 89, 90, 95, 176]}, "centre's_charge_e": {"intrinsic": 1.3, "Bader": 1.69}, "dipole_moment_D": 0.01, "highest_filled_level_eV": -7.7, "orbital_gap_eV": 4.42, "zero_point_energy_kJ_per_mol": 541.2, "entropy_at_298_K_J_per_mol_K": 915, "strongest_harmonic_infrared_bands_[cm⁻¹,km/mol]": [[1208, 1164], [1236, 599], [1246, 1390], [1286, 1276], [1665, 788]], "atoms_Å": "Ir 0.000 0.000 0.000; F 4.432 -0.828 1.051; C 3.790 -0.046 1.917; F 4.625 0.918 2.300; F 3.477 -0.773 2.985; C 2.518 0.514 1.268; O 1.730 -0.401 0.910; C 2.371 1.890 1.145; C 1.268 2.506 0.567; C 1.215 4.038 0.505; F 0.159 4.481 1.184; F 1.101 4.441 -0.757; F 2.305 4.601 1.023; O 0.244 1.979 0.057; H 3.160 2.518 1.521; F -5.126 0.823 -0.753; C -3.961 0.670 -1.379; F -4.062 -0.380 -2.191; F -3.742 1.753 -2.119; C -2.800 0.461 -0.398; O -1.701 0.308 -0.995; C -3.059 0.460 0.967; C -2.089 0.273 1.942; C -2.499 0.304 3.420; F -1.847 1.280 4.050; F -2.192 -0.850 4.004; F -3.805 0.513 3.575; O -0.854 0.071 1.801; H -4.076 0.614 1.288; F 2.070 -1.908 -4.427; C 1.899 -0.796 -3.715; F 1.251 0.085 -4.471; F 3.101 -0.299 -3.428; C 1.120 -1.053 -2.418; O 0.948 0.004 -1.755; C 0.711 -2.346 -2.119; C 0.013 -2.695 -0.971; C -0.398 -4.158 -0.762; F -1.725 -4.248 -0.686; F 0.013 -4.943 -1.755; F 0.118 -4.621 0.373; O -0.363 -1.961 -0.019; H 0.950 -3.126 -2.822"}}, {"species": "Ir(hfac)2", "name": "bis(hexafluoroacetylacetonato)iridium", "formula": "C10H2F12IrO4", "spin": "doublet", "⟨S²⟩_in_ωB97M-V": 0.757, "spins_tried": ["doublet", "quartet"], "starts_relaxed": {"by the learned potential": 38, "by DFT, until clearly higher": 7}, "in_PBE0-D3(BJ)": {"bonds_to_the_centre": [{"ligand": "hfac", "count": 2, "binds": "by 2 of its 2 possible donor atoms", "distances_Å": {"Ir–O": [1.958, 1.958]}, "sum_of_those_bonds'_orders": 1.03, "ligand's_intrinsic_charge_e": -0.45}], "angles_degrees": {"O–Ir–O": [87, 93, 180]}, "centre's_charge_e": {"intrinsic": 0.9, "Bader": 1.21}, "centre's_intrinsic_spin_population": 0.88, "dipole_moment_D": 0.0, "highest_filled_level_eV": -7.48, "orbital_gap_eV": 3.44, "zero_point_energy_kJ_per_mol": 358.4, "entropy_at_298_K_J_per_mol_K": 699, "strongest_harmonic_infrared_bands_[cm⁻¹,km/mol]": [[1210, 971], [1232, 299], [1241, 938], [1284, 942], [1489, 270]], "atoms_Å": "Ir 0.000 0.000 0.000; F -1.347 -0.207 4.410; C -1.688 0.910 3.772; F -2.910 1.260 4.173; F -0.842 1.872 4.135; C -1.624 0.694 2.258; O -0.466 0.362 1.867; C -2.765 0.870 1.490; C -2.780 0.692 0.114; C -4.079 0.906 -0.664; F -4.425 -0.214 -1.296; F -5.086 1.258 0.135; F -3.918 1.865 -1.573; O -1.817 0.358 -0.637; H -3.679 1.158 1.983; F 3.918 -1.868 1.573; C 4.079 -0.907 0.665; F 4.425 0.211 1.298; F 5.086 -1.258 -0.134; C 2.779 -0.693 -0.114; O 1.816 -0.358 0.637; C 2.765 -0.872 -1.489; C 1.624 -0.696 -2.258; C 1.688 -0.913 -3.771; F 2.909 -1.264 -4.172; F 1.349 0.205 -4.410; F 0.841 -1.874 -4.133; O 0.466 -0.362 -1.867; H 3.679 -1.160 -1.981"}}, {"species": "hfac", "name": "the neutral radical of the hexafluoroacetylacetonato ligand", "formula": "C5HF6O2", "smiles": "[O]C(=CC(=O)C(F)(F)F)C(F)(F)F", "spin": "doublet", "⟨S²⟩_in_ωB97M-V": 0.775}], "run_times": ["search over shapes, conformers and spins, with the learned potential OrbMol-v2, 3 runs (14 to 43 atoms): 67 to 866 s each on 4 vCPUs (AMD EPYC).", "PBE0-D3(BJ) relaxations and vibrations, in the DFT code (43 atoms): 2,861 s on 32 vCPUs (AMD EPYC).", "single points in four functionals, with PBE0's charges and bond orders, in the DFT code (43 atoms): 711 s on 32 vCPUs (AMD EPYC).", "PBE0-D3(BJ) relaxations and vibrations, in the DFT code (29 atoms): 3,469 s on 16 vCPUs (AMD EPYC).", "single points in four functionals, with PBE0's charges and bond orders, in the DFT code (29 atoms): 977 s on 16 vCPUs (AMD EPYC).", "PBE0-D3(BJ) relaxations and vibrations, in the DFT code (14 atoms): 222 s on 8 vCPUs (AMD EPYC).", "single points in four functionals, with PBE0's charges and bond orders, in the DFT code (14 atoms): 73 s on 8 vCPUs (AMD EPYC).", "PBE0 single points without and with spin–orbit coupling, in the DFT code (43 atoms): 64 s on 32 vCPUs (AMD EPYC).", "PBE0 single points without and with spin–orbit coupling, in the DFT code (29 atoms): 484 s on 16 vCPUs (AMD EPYC).", "PBE0 single points without and with spin–orbit coupling, in the DFT code (14 atoms): 154 s on 8 vCPUs (AMD EPYC).", "PBE0-D3(BJ) single points of the two unrelaxed fragments, in the DFT code (29 atoms): 88 s on 16 vCPUs (AMD EPYC)."]}